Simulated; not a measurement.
{"formula": "YMgCu2", "space_group": "P6_3/mmc", "property": "surface energy and work function", "of": {"face": "(1 0 -1 0)", "terminations": ["2 Mg, with YCu2 at 1.31 Å beneath it as cut", "YCu2, with YCu2 at 1.31 Å beneath it as cut"]}, "method": {"name": "r²SCAN on a slab", "program": "dft", "known_error": "In our r²SCAN tests, work functions were 0.2 eV too low on average and up to 0.7 (37 faces of 16 crystals), and five elements' mean surface energies within 21% of measurement; compounds' are untested."}, "notes": ["The surface stress is rough: in our test on one face of a metal, it went from 0.8 to 1.9 N/m with the mesh and the thickness.", "The cut breaks 15.9 Mg–Cu (2.72 Å), 15.9 Y–Mg (3.34 Å), 10.6 Y–Cu (2.94 Å) and 5.3 Cu–Cu (3.01 Å) bonds per nm², for the two new faces together.", "The slab's two sides differ, so its energy and stress are their means, and any pair of numbers is in the order of the terminations.", "The slab is bare and stoichiometric. A learned potential (PET-OMat) chose its cut and starting positions, from which r²SCAN relaxed it, with its middle held. A reconstruction may have been missed, and no other thickness was tried."], "caution": "The crystal's structure or ground state is in some doubt; see the notes after the results.", "structure": {"cell": {"a": 4.525, "c": 8.354}, "sites": [["Y", "2c", "1/3", "2/3", 0.25], ["Mg", "2a", 0, 0, 0], ["Cu", "4f", "1/3", "2/3", 0.5896]], "relaxed_in": "r²SCAN", "starting_structure": "a calculated one from the Alexandria database", "slab": {"atoms": 24, "thickness_A": 11.8, "surface_cell": {"a": 4.52, "b": 8.35, "gamma": 90.0}}}, "values": {"mean_surface_energy_J_per_m2": 1.25, "work_function_eV": [3.38, 3.35], "mean_tensile_surface_stress_averaged_over_directions_N_per_m": 1.0, "outer_atoms_move_out_from_slab_middle_A": [{"Mg": -0.05}, {"Y": -0.05, "Cu": -0.25}]}, "ground_state": {"method": "r²SCAN", "program": "dft", "energy_above_hull_meV_per_atom": 20, "magnetic_order": "none"}, "notes_on_the_results": {"notes": ["Another cut of this face gives 1.26 J/m².", "The remaining notes are on the crystal's structure and ground state.", "Learned potentials relaxed some other structures of this formula and put them higher, and DFT didn't calculate them, so one may still be lower."]}, "run_times": {"this_property": ["The learned potential PET-OMat, first guess at the structure, which DFT may not use (8 atoms): 8 s on 4 vCPUs (Intel Xeon).", "The learned potential PET-OMat, screening and relaxations of candidate slabs, 3 runs (at most 112 atoms): from 42 s (1 face) to 3.2 min (13 faces) on 16 vCPUs (Intel Xeon), summing to 4.6 min.", "r²SCAN relaxation in a fixed cell, 5 runs (cell with vacuum): from 19 s (16 atoms, 64 k-points, 4 steps) to 98 s (48 atoms, 20 k-points, 4 steps) on 16 vCPUs, summing to 4.7 min.", "r²SCAN single point, 4 runs: from 10 s (8 atoms, 1,152 k-points) to 81 s (8 atoms, 1,368 k-points) on 4 vCPUs (AMD EPYC), summing to 2.7 min.", "r²SCAN single point, 6 runs: from 23 s (16 atoms, 714 k-points) to 65 s (48 atoms, 42 k-points, cell with vacuum) on 16 vCPUs (AMD EPYC), summing to 4.4 min.", "Together these used 3.9 vCPU-hours.", "These runs were for 5 cuts of its faces together."]}}